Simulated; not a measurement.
{"formula": "InVMo2O8", "space_group": "P-3m1", "property": "effective masses", "method": {"name": "r²SCAN+U without spin–orbit coupling or phonons, as the bare bands' conductivity masses, averaged over each edge's carriers at 300 K", "program": "The DFT code and BoltzTraP2 26.3.1", "known_error": "We have no test on magnets or on bands as narrow as its electrons' and holes', whose masses depend strongly on the functional and the U, and whose real carriers often hop as small polarons."}, "notes": ["A carrier's mass is the harmonic mean over directions.", "The distance to the next band is the least at one k-point, among the states within 0.1 eV of the edge.", "The masses are averaged over magnetic domains.", "Spin–orbit coupling on its heavy atoms can change the masses markedly.", "The moments are held in their order, which a real crystal may have lost at 300 K. Another order, even of nearly the same energy, can halve or double a heavy mass.", "Values are capped at 50 mₑ. A heavier mass is only rough, and the interpolation's noise can make it far too light.", "These masses can depend strongly on the U, and with the same U two codes differed by a quarter in one of our tests. Real carriers in such a crystal may hop as small polarons, which are left out.", "The remaining notes are on the crystal's structure and ground state.", "In our tests on oxides, the gap in r²SCAN with a U missed measured ones by 0.5 eV on average, and was about as often too wide as too narrow.", "r²SCAN+U can choose the wrong magnetic order, or give one to a crystal that really has none."], "caution": "Some of these results are doubtful; see the notes after them.", "structure": {"cell": {"a": 5.702, "c": 7.234}, "sites": [["In", "1a", 0, 0, 0], ["V", "1b", 0, 0, 0.5], ["Mo", "2d", "1/3", "2/3", 0.2598], ["O", "2d", "1/3", "2/3", 0.0218], ["O", "6i", 0.162, 0.838, 0.3374]], "relaxed_in": "r²SCAN+U (U = 1 eV on V and 2.7 eV on Mo)", "starting_structure": "a calculated one from the Open Quantum Materials Database"}, "values": {"electron_mass_mₑ": 22, "electron_masses_by_direction_mₑ": {"in the ab plane": 15, "along c": "over 50"}, "electron_density_of_states_mass_mₑ": 15, "effective_density_of_conduction_states_at_300_K_per_cm3": 1.4e+21, "distance_to_the_next_conduction_band_of_its_spin_eV": 0.72, "hole_mass_mₑ": 6.9, "hole_masses_by_direction_mₑ": {"in the ab plane": 4.7, "along c": "over 50"}, "hole_density_of_states_mass_mₑ": 11, "effective_density_of_valence_states_at_300_K_per_cm3": 9.8e+20, "distance_to_the_next_valence_band_of_its_spin_eV": 0.02}, "ground_state": {"method": "r²SCAN+U", "program": "dft", "energy_above_hull_meV_per_atom": 193, "magnetic_order": "antiferromagnetic"}, "notes_on_the_results": {"notes": ["Electrons: 15.2 mₑ in the ab plane and 450 along c, with a harmonic mean of 22.4. Their density-of-states mass, with all bands and valleys, is 14.5 mₑ. At the edge's own wavevector, the next band of its spin lies 0.85 eV higher. Among the states within 0.1 eV of the edge, that vertical distance falls to about 0.72 eV.", "Holes: 4.67 mₑ in the ab plane and 170 along c, with a harmonic mean of 6.91. Their density-of-states mass, with all bands and valleys, is 11.5 mₑ. At the edge's own wavevector, the next band of its spin lies 0.18 eV lower. Among the states within 0.1 eV of the edge, that vertical distance falls to about 0.02 eV.", "The gap of these bands, 1.36 eV, is well under HSE06's, 2.75, but HSE06 can overstate the gaps of such compounds, so either may be the nearer.", "The magnetic cell is twice as large as the crystal's primitive cell. That folds the bands, so the next band can be the same one, brought from another wavevector.", "The remaining notes are on the crystal's structure and ground state.", "In its magnetic order, a distortion shifts atoms by up to 0.02 Å, which is averaged out in the structure that is given."]}, "run_times": {"this_property": ["r²SCAN+U single point with band energies, 6 runs (24 atoms, 144 k-points, spin-polarised): from 17 s (bands at 1 k-point) to 87 s (bands at 320 k-points) on 16 vCPUs (AMD EPYC), summing to 5.6 min.", "BoltzTraP2, band interpolation and Boltzmann transport (24 atoms, 6 bands, 359 irreducible k-points): 4 s on 4 vCPUs (AMD EPYC).", "Together these used 90 vCPU-minutes."]}}